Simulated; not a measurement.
{"formula": "CuGaTe2", "space_group": "I-42d", "property": "the thermal expansion, the Grüneisen parameter, and the volume and bulk modulus when warm", "method": {"name": "quasi-harmonic phonons, starting from the crystal as relaxed in r²SCAN+rVV10", "program": "The DFT code; the learned potential PET-OMAD; the learned potential PET-MAD; the learned potential PET-OMat", "settings": {"functional": "r2SCAN", "axes": false}, "run_in": "r²SCAN+rVV10", "by_quantity": ["bulk modulus: r²SCAN+rVV10, Reuss's bound at 300 K", "Grüneisen parameter: r²SCAN+rVV10, quasi-harmonic to first order, at 300 K", "heat capacity: r²SCAN+rVV10, quasi-harmonic to first order, at constant pressure, with the electrons' part, if any, at 300 K", "linear thermal expansion: r²SCAN+rVV10, quasi-harmonic to first order, at 300 K; a mean over directions", "mean linear thermal expansion: r²SCAN+rVV10, quasi-harmonic to first order; a mean over directions"], "in_general": "Phonons at a few wavevectors are calculated with the crystal pulled and pushed, after relaxing it in the chosen functional. Grüneisen's relation gives the expansion, at the volume of 0 K. Further anharmonicity and magnetic disorder are left out. For 50 simple crystals at 300 K, PBEsol and r²SCAN were typically 5–10% off measurement, and one time in ten a quarter off (Adachi, 2009; Corruccini and Gniewek, 1961; others). The DFT code gives the forces and stresses. Our own scripts take the compliance and the phonons by finite differences, and sum over the modes. Learned potentials, on structures that they relaxed, usually guide the choice of wavevectors and swelling.", "caveats": ["Learned potentials only chose its wavevectors and screened its stability.", "Here the full approximation takes each frequency as a straight line in the strain. In our test on seven cubic crystals, a fifth to a third of its rise over the first-order value came from that simplification.", "This first-order formula was chosen here over the full quasi-harmonic one because it matched measured expansions better, and this crystal may have been among those compared."]}, "caution": "Some of these results are doubtful; see the notes after them.", "structure": {"cell": {"a": 6.002, "c": 11.954}, "sites": [["Cu", "4a", 0, 0, 0], ["Ga", "4b", 0, 0, 0.5], ["Te", "8d", 0.2382, 0.25, 0.125]], "relaxed_in": "r²SCAN+rVV10", "starting_structure": "a calculated one from the Materials Project"}, "values": {"mean_linear_thermal_expansion_at_300_K_by_r²SCAN+rVV10_in_10⁻⁶/K": 9.4, "mean_linear_thermal_expansion_from_300_to_1000_K_by_r²SCAN+rVV10_in_10⁻⁶/K": 9.8, "mean_Grüneisen_parameter_at_300_K_by_r²SCAN+rVV10": 1.08, "thermal_pressure_coefficient_at_300_K_by_r²SCAN+rVV10_in_MPa/K": 1.6, "Reuss_bulk_modulus_at_300_K_by_r²SCAN+rVV10_in_GPa": "55.6 (and 57.8 at 0 K without vibrations)", "heat_capacity_at_constant_pressure_at_300_K_by_r²SCAN+rVV10_in_J/(K·mol_of_atoms)": 24.2, "volume_at_300_K_with_vibrations_by_r²SCAN+rVV10_in_Å³_per_atom": "27.17 (and 26.91 without them)", "mean_linear_thermal_expansion_at_300_K_in_the_full_quasi-harmonic_approximation_by_r²SCAN+rVV10_in_10⁻⁶/K": 9.9, "share_of_the_positive_part_of_the_expansion_at_300_K_that_modes_with_a_negative_Grüneisen_parameter_cancel_by_r²SCAN+rVV10_in_%": 9}, "notes_on_the_results": {"notes": ["Thermal expansion, quasi-harmonic to first order, in the DFT code with r²SCAN+rVV10. The phonons are frozen waves at 3 special wavevectors, in supercells of up to 32 atoms, with the crystal pulled and pushed by up to 0.8%. As a check, another set that samples the zone more coarsely (3 special wavevectors, in supercells of up to 32 atoms) gives a mean coefficient of 9.2 × 10⁻⁶/K and a mean Grüneisen parameter of 1.07. Both sets were chosen by the learned potentials PET-OMAD and PET-MAD, which give 9.1 and 8.2 × 10⁻⁶/K for the mean coefficient, on structures that the potentials relaxed and DFT didn't.", "At 300 K the mean linear coefficient is 9.4 × 10⁻⁶/K. The mean coefficient is 5.9 at 100 K, 8.7 at 200 K, 9.6 at 400 K, 9.7 at 500 K, 9.8 at 700 K, 9.9 at 1000 K and 9.9 at 1300 K, and averages 9.8 from 300 to 1000 K. The modes and the stiffness are kept as at 0 K, so a real crystal's coefficient usually rises further when hot.", "At 300 K the coefficient is the mean Grüneisen parameter, 1.08, times the heat capacity, 1.47 J/(K cm³), over three times the bulk modulus, 56.9 GPa by Reuss's bound, all at the volume that zero-point motion gives at 0 K. The first two multiply to the thermal pressure coefficient, by which the pressure rises at fixed volume: 1.60 MPa/K. The full quasi-harmonic approximation, which lets the crystal soften as it swells, gives 9.9 × 10⁻⁶/K, and in insulators tends to overshoot. Here the full approximation takes each frequency as a straight line in the strain. In our test on seven cubic crystals, a fifth to a third of its rise over the first-order value came from that simplification.", "The lowest third of the modes, at 59 cm⁻¹ on average and with 59% of their kinetic energy on Te, have a Grüneisen parameter of −0.23, and add −0.7 × 10⁻⁶/K to the mean coefficient. For the middle third (142 cm⁻¹, 54% on Te) those are 1.81 and 5.2, and for the highest (199 cm⁻¹, 49% on Ga) 1.74 and 4.8. In the coarser set of wavevectors the parameters differ from these by up to 0.05, and the frequencies by up to 1%. Modes with a negative Grüneisen parameter cancel 9% of what the rest adds. In the coarser set that share is 11%.", "Zero-point motion changes the static crystal's volume by +0.38%, and warming to 300 K by a further +0.57%, which makes 27.17 Å³ per atom. That takes the bulk modulus from the static crystal's 57.8 GPa to 55.6. The heat capacity at 300 K is 24.0 J/(K·mol of atoms) at constant volume, and 24.2 at constant pressure.", "The calculated modes' frequencies follow, in cm⁻¹ at the volume of 0 K, with each one's Grüneisen parameter under an even pressure in brackets. At q = (1/4, 0, 1/4), which stands for 25.0% of the zone: 29 (0.03), 36 (0.27), 58 (1.35), 59 (−0.68), 63 (−0.37), 68 (−0.48), 74 (−0.39), 77 (−0.02), 84 (0.08), 127 (1.55), 134 (1.57), 138 (1.53), 154 (2.31), 158 (2.20), 162 (2.14), 174 (2.47), 175 (2.48), 177 (2.37), 197 (1.64), 200 (1.75), 201 (1.59), 207 (1.52), 210 (1.42), 218 (1.25). At q = (1/4, 0, 3/4), which stands for 25.0% of the zone: 41 (−0.19), 54 (0.21), 57 (−0.51), 58 (−0.70), 63 (−0.69), 63 (−0.67), 67 (−0.24), 76 (−0.19), 87 (1.29), 115 (1.44), 129 (1.65), 142 (1.58), 154 (2.30), 162 (2.20), 170 (2.33), 174 (2.44), 174 (2.49), 177 (2.40), 197 (1.70), 199 (1.74), 204 (1.44), 208 (1.42), 214 (1.35), 218 (1.24). At q = (1/2, 1/4, 1/4), which stands for 50.0% of the zone: 46 (−0.80), 50 (−0.44), 53 (−0.65), 56 (−0.16), 59 (0.05), 64 (−0.31), 68 (0.07), 80 (0.13), 105 (1.36), 122 (1.24), 129 (1.33), 132 (1.24), 157 (2.34), 161 (2.33), 165 (2.34), 172 (2.38), 176 (2.43), 177 (2.42), 197 (1.65), 201 (1.70), 202 (1.55), 209 (1.48), 210 (1.46), 217 (1.27). Here q is in the reciprocal axes of the conventional cell.", "In DFT the crystal is stable at the wavevectors that were calculated, near the volume that zero-point motion gives it, and hasn't been tested elsewhere. It is stable throughout the zone in the learned potentials PET-OMAD, PET-MAD and PET-OMat, on structures that the potentials relaxed and DFT didn't. Left out are defects, melting and other changes of phase, and any anharmonicity beyond the modes' shift with strain."]}, "run_times": {"this_calculation": ["The learned potential PET-OMAD, relaxation, and quasi-harmonic phonons in supercells (8-atom unit cell): 61 s on 4 vCPUs (Intel Xeon).", "The learned potential PET-MAD, relaxation, and quasi-harmonic phonons in supercells (8-atom unit cell): 81 s on 4 vCPUs (Intel Xeon).", "The learned potential PET-OMat, relaxation, and quasi-harmonic phonons in supercells (8-atom unit cell): 57 s on 4 vCPUs (Intel Xeon).", "r²SCAN+rVV10 single point, 10 runs (8 atoms, 245 k-points): 70 to 76 s each on 4 vCPUs (AMD EPYC), summing to 12 min.", "r²SCAN+rVV10 single point, 126 runs (32 atoms): from 3.1 min to 12 min (both of those: 72 k-points) on 16 vCPUs, summing to 10 h.", "Together these used 162 vCPU-hours."]}}